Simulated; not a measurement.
{"formula": "Mg8Sn4Bi", "space_group": "Pm-3m", "property": "orbital make-up of the electronic states", "method": {"name": "r²SCAN, with Löwdin's projections of the states", "program": "our DFT code", "known_error": "In our tests on 61 crystals, our DFT code and VASP agreed within 0.05 eV on a centre and 1 point on a share nine times in ten, but another choice of orbitals often changes a share by 10 to 60% of itself, and typically moves a centre by 0.1 eV, or by 0.3 for an early metal's d and 0.7 for a metal's p."}, "notes": ["Our DFT code projects the states on free atoms' orbitals, made orthogonal by Löwdin's method, and our own script averages over energy, so counts and shares are approximate.", "A shell's centre is the mean energy of the middle 80% of its filled states, over all its element's atoms, and its marks are the means around their 10% and 90% points. Its count includes its share of the bonds, so a formally empty shell has one too.", "Energies are from the Fermi level, and states are counted down to −17 eV. A shell may have gaps between its marks, so its centre is a mean and needn't be a level. Weight in a distant band can pull a mark far out, and the centre too.", "Densities of states are of both spins, and are converged to about 5%, except beside narrow peaks and in dips. Those at the Fermi level are averaged over about 0.1 eV, so beside a steep edge they take in its tail.", "These states are calculated without spin–orbit coupling, which would split Bi 6p and Sn 5p.", "The remaining notes are on the crystal's structure and ground state.", "r²SCAN puts grey tin, the reference for Sn, about 0.1 eV per atom too far below white tin, the metal (against the real difference in Mehl et al., arXiv:2010.07168). So a metal's formation energy can be about 0.1 eV too high for each Sn atom, as our fit to measured intermetallics also finds, with a wide scatter. That changes its energy above the hull only where elemental Sn is a competing phase."], "caution": "Some of these results are doubtful; see the notes after them.", "values": {"filled_shells": {"Sn 5s": {"electrons_per_atom": 1.7, "centre_eV": -7.91, "lower_mark_eV": -9.0, "upper_mark_eV": -3.6}, "Sn 5p": {"electrons_per_atom": 4.2, "centre_eV": -2.84, "lower_mark_eV": -4.9, "upper_mark_eV": -1.2}, "Bi 6s": {"electrons_per_atom": 1.9, "centre_eV": -11.38, "lower_mark_eV": -12.4, "upper_mark_eV": -4.4}, "Bi 6p": {"electrons_per_atom": 3.9, "centre_eV": -3.67, "lower_mark_eV": -7.4, "upper_mark_eV": -0.7}}, "states_at_the_fermi_level_per_eV_per_atom": 0.26, "mean_states_per_eV_per_atom_in_ranges_from_the_fermi_level": {"−1.5 to 0 eV": 0.25, "−0.3 to 0 eV": 0.23, "0 to 0.3 eV": 0.3, "0 to 1.5 eV": 0.45}, "shares_at_the_fermi_level_percent": {"Sn 5p": 24, "Bi 6p": 19, "Sn 5s": 3, "Bi 6s": 1, "the rest": 53}, "states_at_the_fermi_level_per_eV_per_atom_of_its_element": {"Sn 5s": 0.028, "Sn 5p": 0.2, "Bi 6s": 0.037, "Bi 6p": 0.63}}, "structure": {"cell": {"a": 6.969}, "sites": [["Mg", "8g", 0.2434, 0.2434, 0.2434], ["Sn", "1a", 0, 0, 0], ["Sn", "3c", 0, 0.5, 0.5], ["Bi", "1b", 0.5, 0.5, 0.5]], "relaxed_in": "r²SCAN", "starting_structure": "a calculated one from the Alexandria database"}, "ground_state": {"method": "r²SCAN", "program": "our DFT code", "energy_above_hull_meV_per_atom": 129, "magnetic_order": "none"}, "notes_on_the_results": {"notes": ["Within 1.5 eV of the Fermi level the density of states, per eV and atom and averaged over about 0.1 eV, is highest (0.71) at +1.00 eV. Within 1.5 eV of the Fermi level it is lowest (0.13) at −0.60 eV.", "The rest of the states lies in shells that aren't named, such as most elements' outer s, or in no orbital, as between the atoms. At the Fermi level it is so large that the named shells are a poor description. Most metals' empty p shells aren't projected on, so their neighbours' counts and shares take in part of that weight."]}, "run_times": {"this_property": ["Our DFT code, r²SCAN single point with density of states (13 atoms, 5×5×5 k-mesh, 10×10×10 k-mesh for the density of states): 17 s on 16 vCPUs (Intel Xeon)."]}}